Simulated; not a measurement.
{"formula": "Na2SrCeF8", "space_group": "I-4m2", "property": "relaxed structure and formation energy", "method": {"name": "r²SCAN", "program": "dft", "known_error": "On oxides and halides in our tests, it missed measured formation enthalpies by 0.07 eV per atom and volumes by 1% on average. Its competing phases and elements may have used any of our builds. Put on one zero, their energies agreed within 0.13 meV per atom in nine of ten, but about one magnetic run in fifty ended in another state."}, "notes": ["A learned potential took the relaxation's first steps, and DFT finished it. No distortion of lower symmetry was looked for, except any that an order of spins or orbitals brings, so the crystal may be unstable against one.", "The hull is built from a list of measured and predicted phases of these elements, in the same method. Most of those were relaxed by a learned potential and then loosely by DFT, which in a few left the potential's cell as it was.", "A label such as Na1 counts that element's sites, in the structure's order.", "The formation energy is relative to bcc Na, fcc Sr (ferromagnetic in r²SCAN, unlike the real metal; the moments lower that metal by about 8 meV per Sr atom), fcc Ce and F₂ molecules.", "Our list of phases has no other structure of this formula, so none was compared.", "The gap of a halide in r²SCAN is typically 25 to 35% too narrow, by our tests."], "structure": {"cell": {"a": 5.54, "c": 11.161}, "sites": [["Na", "2a", 0, 0, 0], ["Na", "2c", 0, 0.5, 0.25], ["Sr", "2b", 0, 0, 0.5], ["Ce", "2d", 0, 0.5, 0.75], ["F", "16j", 0.2354, 0.2615, 0.868]], "relaxed_in": "r²SCAN", "before_relaxation": {"source": "a calculated one from the Alexandria database", "space_group": "I-4m2", "cell": {"a": 5.625, "c": 11.281}, "sites": [["Na", "2a", 0, 0, 0], ["Na", "2c", 0, 0.5, 0.25], ["Sr", "2b", 0, 0, 0.5], ["Ce", "2d", 0, 0.5, 0.75], ["F", "16j", 0.2345, 0.264, 0.8678]]}}, "values": {"formation_energy_eV_per_atom": -3.758, "energy_above_hull_meV_per_atom": 0, "cohesive_energy_eV_per_atom": 5.0, "band_gap_eV": 3.01, "gap_is_direct": false, "least_direct_gap_eV": 3.03, "density_g_per_cm3": 4.13, "volume_Å3_per_atom": 14.27, "magnetic_order": "none", "dimensions_of_bonding": 3, "is_polar": false, "nearest_neighbours_Å": {"Ce–F": 2.28, "Na–F": 2.44, "Sr–F": 2.46}, "neighbours": {"Na1": "8 F at 2.44 Å [NaF₈ cube]", "Na2": "8 F at 2.45 Å [NaF₈ cube]", "Sr": "8 F at 2.46 Å [SrF₈ cube]", "Ce": "8 F at 2.28 Å [CeF₈ cube]", "F": "1 Ce at 2.28 Å, 2 Na at 2.44 and 2.45 Å and 1 Sr at 2.46 Å"}, "shortest_distances_of_other_pairs_Å": {"Na–Sr": 3.92, "Na–Ce": 3.92, "Na–Na": 3.93, "Sr–Ce": 3.93}, "lowest_mixture_of_other_formulas": [{"formula": "Na2CeF6", "space_group": "P321", "share_of_atoms": 0.75, "formation_energy_eV_per_atom": -3.597, "structure_is_from": "the Materials Project"}, {"formula": "SrF2", "space_group": "Fm-3m", "share_of_atoms": 0.25, "formation_energy_eV_per_atom": -4.24, "structure_is_from": "the Materials Project"}], "energy_above_that_mixture_meV_per_atom": 0}, "notes_on_the_results": {"notes": ["Through its 8 F, each Na shares edges with 4 Na, 4 Sr and 4 Ce. Through its 8 F, Sr shares edges with 8 Na and 4 Ce. Through its 8 F, Ce shares edges with 8 Na and 4 Sr.", "The relaxed crystal is itself among the listed phases, one from Alexandria.", "No moments survive from a start with parallel spins.", "The band gap is indirect, from Γ to the zone-boundary point k = (0, 0, 1). The least direct gap lies at Γ. Here k is in the reciprocal axes of the conventional cell."]}, "run_times": {"relaxation_and_ground_state": ["The learned potential PET-MAD, first guess at the structure, which DFT may not use (12 atoms): 8 s on 4 vCPUs (Intel Xeon).", "r²SCAN single point, 2 runs (12 atoms): 14 s (75 k-points, spin-polarised) and 14 s (245 k-points) on 4 vCPUs (Intel Xeon).", "r²SCAN relaxation (12 atoms, 75 k-points, 6 steps): 12 s on 4 vCPUs (Intel Xeon).", "r²SCAN single point with band energies, 2 runs (12 atoms, 75 k-points): 9 s (bands at 20 k-points) and 15 s (bands at 39 k-points) on 4 vCPUs (Intel Xeon).", "Together these used 4.8 vCPU-minutes."]}}